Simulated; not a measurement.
{"formula": "AuSbSe3", "space_group": "C2/m", "property": "band gap", "method": {"name": "HSE06, without phonons or spin–orbit coupling, but for the values that name the coupling", "program": "dft", "known_error": "In our tests on 27 semiconductors to which it gave under 1 eV, HSE06 missed the measured gap by 0.2 eV on average."}, "notes": ["HSE06's band edges were sought on its k-mesh, at points where the ground state's bands lie at or near their edges, and where its own levels pointed to a narrower gap. So a place that symmetry doesn't fix is usually taken from those bands, and is only rough.", "The change that spin–orbit coupling makes to the gap is from HSE06 made self-consistent with it.", "Coordinates of k are in the reciprocal axes of the conventional cell."], "values": {"band_gap_eV": 0.51, "gap_type": "indirect", "valence_top_at": "near k = (0, 0.52, 0)", "conduction_bottom_at": "near k = (0.03, 0, −0.08)", "least_direct_gap_eV": 0.77, "least_direct_gap_at": "near k = (0.29, 0.02, 0.1)", "band_gap_with_spin_orbit_eV": 0.51, "least_direct_gap_with_spin_orbit_eV": 0.78}, "structure": {"cell": {"a": 7.119, "b": 11.38, "c": 7.518, "beta": 117.78}, "sites": [["Au", "4g", 0, 0.1718, 0], ["Sb", "4h", 0, 0.1772, 0.5], ["Se", "4i", 0.0276, 0, 0.2177], ["Se", "8j", 0.0446, 0.3273, 0.2581]], "relaxed_in": "r²SCAN+rVV10", "starting_structure": "a calculated one from the Open Quantum Materials Database"}, "ground_state": {"method": "r²SCAN+rVV10", "program": "dft", "energy_above_hull_meV_per_atom": 58, "band_gap_eV": 0.24, "band_gap_with_spin_orbit_eV": 0.25, "magnetic_order": "none"}, "notes_on_the_results": {"notes": ["At their nearest, the two edges' k-points lie 0.29 Å⁻¹ apart.", "The coupling changes the ground state's gap by at most a third, and on average narrows its direct gaps by under a third of the least one, so the bands are taken not to be inverted by it."]}, "run_times": {"this_property": ["HSE06 single point with band energies, 9 runs (10 atoms): from 18 s (3×3×3 k-mesh, bands at 11 k-points) to 43 s (63 k-points, bands at 14 k-points) on 16 vCPUs, summing to 3.9 min.", "HSE06+SOC single point with band energies, 3 runs (10 atoms, 36 k-points): from 1.7 min (bands at 5 k-points) to 3.1 min (bands at 14 k-points) on 32 vCPUs (AMD EPYC), summing to 7.5 min.", "Together these used 5.0 vCPU-hours."]}}